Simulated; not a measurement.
{"formula": "C10H7BF2", "space_group": "P2_1/c", "property": "Bader charges", "method": {"name": "r²SCAN+rVV10, with Bader's analysis of the density", "program": "our DFT code", "known_error": "In our tests on over 100 crystals, our DFT code's and VASP's mean charges of an element differed by 0.01 e in the median, and by about 0.3 e at most, in perchlorates, where our DFT code's match a calculation with all the electrons."}, "notes": ["Sites are numbered by element in the order of the structure's list, and are given only where an element's atoms differ by 0.05 e or more.", "A Bader charge is not an oxidation state: in a salt it's usually smaller, and in an alloy it also counts how the atoms share the space.", "Our own script averages the atoms' charges, and gives any maximum of the density on a bond between two like atoms of a non-metal or metalloid to those atoms.", "The remaining notes are on the crystal's structure and ground state.", "In a crystal of molecules, the gap in r²SCAN+rVV10 was typically 35 to 45% narrower than by G₀W₀ in our tests."], "structure": {"cell": {"a": 7.662, "b": 15.575, "c": 6.754, "beta": 106.28}, "sites": [["C", "4e", 0.0155, 0.1325, 0.3702], ["C", "4e", 0.0324, 0.6897, 0.6455], ["C", "4e", 0.056, 0.5996, 0.6529], ["C", "4e", 0.1432, 0.226, 0.8977], ["C", "4e", 0.1672, 0.1867, 0.4063], ["C", "4e", 0.1607, 0.6641, 0.1752], ["C", "4e", 0.1876, 0.7449, 0.6825], ["C", "4e", 0.2262, 0.5641, 0.6937], ["C", "4e", 0.3609, 0.7059, 0.7238], ["C", "4e", 0.3795, 0.6181, 0.7286], ["H", "4e", 0.0368, 0.0636, 0.3786], ["H", "4e", 0.0636, 0.0592, 0.8732], ["H", "4e", 0.2445, 0.005, 0.1994], ["H", "4e", 0.2592, 0.183, 0.9253], ["H", "4e", 0.3024, 0.1594, 0.4391], ["H", "4e", 0.4808, 0.7459, 0.7511], ["H", "4e", 0.4865, 0.0897, 0.741], ["B", "4e", 0.3124, 0.5964, 0.2171], ["F", "4e", 0.2701, 0.5129, 0.2012], ["F", "4e", 0.4905, 0.612, 0.2722]], "relaxed_in": "r²SCAN+rVV10", "starting_structure": "a measured one from the Crystallography Open Database"}, "values": {"mean_charges_e": {"C": -0.1, "H": 0.06, "B": 2.33, "F": -0.86}, "charges_of_unlike_sites_e": {"C1": -0.05, "C2": 0.0, "C3": -0.04, "C4": -0.04, "C5": -0.02, "C6": -0.73, "C7": -0.01, "C8": -0.05, "C9": -0.04, "C10": -0.07}, "mean_basin_volumes_Å3": {"C": 10.9, "H": 6.5, "B": 2.0, "F": 17.1}}, "ground_state": {"method": "r²SCAN+rVV10", "program": "our DFT code", "energy_above_hull_meV_per_atom": 125, "magnetic_order": "none"}, "notes_on_the_results": {"notes": ["The remaining notes are on the crystal's structure and ground state.", "Its volume ends 6% smaller than in the measured structure from which it began. The calculation leaves out thermal and zero-point expansion."]}, "run_times": {"this_property": ["Our DFT code, r²SCAN+rVV10 single point with Bader charges (80 atoms, 60 k-points): 48 s on 16 vCPUs (Intel Xeon)."]}}